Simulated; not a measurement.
{"formula": "Mg2ScCl6", "space_group": "P-1", "property": "magnetic ground state among collinear orders", "method": {"name": "r²SCAN+rVV10", "program": "dft", "known_error": "On insulators without a U in our tests, it told rightly whether a magnet has a net moment or is an antiferromagnet in 124 of 135, missed measured ordered moments by 0.4 μB on average, and gave an order to 9 of 22 that really have none. Its competing phases and elements may have used any of our builds. Put on one zero, their energies agreed within 0.13 meV per atom in nine of ten, but about one magnetic run in fifty ended in another state."}, "notes": ["The moments are spins alone, and a site's is that within a sphere whose radius is about 0.4 of its atom's shortest bond.", "Without a U, the gap in r²SCAN+rVV10 of a compound with moments on an open d shell can be several times too narrow."], "caution": "Some of these results are doubtful; see the notes after them.", "structure": {"cell": {"a": 7.046, "b": 7.14, "c": 8.611, "alpha": 89.58, "beta": 77.06, "gamma": 74.82}, "sites": [["Mg", "2i", 0.1567, 0.0875, 0.3391], ["Mg", "2i", 0.1653, 0.5825, 0.3299], ["Sc", "2i", 0.4987, 0.7874, 0.0002], ["Cl", "2i", 0.0987, 0.1004, 0.636], ["Cl", "2i", 0.1018, 0.5955, 0.6319], ["Cl", "2i", 0.1913, 0.0817, 0.0432], ["Cl", "2i", 0.24, 0.5658, 0.0328], ["Cl", "2i", 0.4219, 0.7721, 0.3092], ["Cl", "2i", 0.4238, 0.2632, 0.3089]], "relaxed_in": "r²SCAN+rVV10", "starting_structure": "a calculated one from the Alexandria database"}, "values": {"magnetic_order": "ferromagnetic", "kind_of_order_is_decided_in_this_method": false, "net_moment_μB_per_formula_unit": 1.0, "magnetisation_T": 0.057, "site_moments_μB": {"Sc": 0.59}, "list_of_orders_from_another_structure_or_filling": [{"order": "spins opposed in none of the Sc–Sc pairs at 3.59 Å, none at 6.98 Å and all at 8.63 Å", "energy_meV_per_magnetic_atom": -0.3}, {"order": "spins opposed in none of the Sc–Sc pairs at 3.59 Å, none at 6.98 Å and half at 8.63 Å", "energy_meV_per_magnetic_atom": -0.2}, {"order": "parallel spins", "energy_meV_per_magnetic_atom": 0}, {"order": "spins opposed in none of the Sc–Sc pairs at 3.59 Å, all at 6.98 Å and half at 8.63 Å", "energy_meV_per_magnetic_atom": 0.5}, {"order": "spins opposed in all of the Sc–Sc pairs at 3.59 Å, half at 6.98 Å and none at 8.63 Å (0.3 μB on Sc)", "energy_meV_per_magnetic_atom": 117}]}, "ground_state": {"method": "r²SCAN+rVV10", "program": "dft", "energy_above_hull_meV_per_atom": 25}, "notes_on_the_results": {"notes": ["By their coarse meshes of k-points, the list's energies can be several meV off.", "The runs in the list of orders had another structure, spin state or filling of the orbitals than the ground state, so their energies don't measure the coupling of its spins.", "The crystal's relaxation began in space group C2/m with 9 atoms in the primitive cell, and didn't keep that symmetry.", "The magnetic order is undecided, since the lowest states are too close to rank with confidence. One of them has opposed spins and no net moment, and the values are for another.", "This is the lowest state found from 16 collinear starts. The list's distances and energies, per Sc, are from rougher runs with fewer k-points, on the structure to which parallel spins first relaxed. With the two compared states relaxed and with the full k-points, the best other state (spins opposed in half of the pairs at 3.59 Å, 1/4 at 6.98 Å and none at 8.63 Å) lies 0.4 meV per Sc higher. The list leaves out further states, from +0.5 up. In the list, the state at +117 is a metal.", "Parallel spins gain 134 meV per Sc by a distortion that changes the crystal's symmetry, to which an opposed order led, and the comparison allows for that."]}}